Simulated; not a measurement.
{"step": "Ti(N(CH3)2)2* → Ti(N(CH3)2)* + N(CH3)2*", "face": "Al₃Ti(110)", "about": "Part of a network of reactions for the thermal atomic layer deposition of Al3Ti on itself. The slab was cut from the crystal at rev-vdW-DF2's lattice (a = 3.833, c = 8.610 Å), and is 8.1 Å thick, with its lowest 57% of atoms held and Al outermost. In rev-vdW-DF2 it had the lowest surface energy of 23 endings of 9 low-index faces that aren't polar, each in its smallest cell, at chemical potentials midway between those of the film's equilibria with its two neighbouring solids. In rev-vdW-DF2's tests of this slab with Cl, CO and an adatom, a finer k-mesh than the energies' moved an energy of adsorption by up to 0.03 eV (1.9%), a wider cell (where the site was the same) by 0.007 eV (0.5%), and more held layers by 0.07 eV (4.5%), where the percentages are of those energies' mean size.", "method": "Plane-wave PAW DFT in our DFT code. rev-vdW-DF2 made the structures and vibrations, from starts that learned potentials proposed, and r²SCAN+rVV10, optB88-vdW and RPBE are single points on those structures. optB88-vdW is close kin to rev-vdW-DF2, so their agreement shows little, and RPBE has no dispersion, so it binds large fragments too weakly. A star marks what is adsorbed. Each fragment is alone in its cell on a clean face, where a film that grows is crowded and rough. Energies are electronic, with no zero-point energy unless they say so. The slab is Al66Ti18, with its lowest 48 atoms held, in a cell of 1.40 nm² by 25 Å, with a dipole correction. Its k-mesh is 2×2 shifted for structures and 3×3 shifted for energies, which are extrapolated from a Gaussian smearing of 0.2 eV. Each energy had a search for lower electronic states. rev-vdW-DF2's also tested for a magnet, and the other methods have spin only where it found one. Wavenumbers are with the slab held still, so by the reduced mass the stretch of a bond to one of its atoms is too low, by up to about half where that atom is much the lighter. Reactants and products are each at their lowest found, and apart, from runs that aren't among those timed here. Atoms count as bonded within 1.22 times the sum of their covalent radii plus 0.1 Å, and hollows of different stacking aren't told apart.", "search": "The learned potential PET-MAD began 18 scans and 40 guesses with the bonds half made, and refined the lowest, which it also tried at 24 other places. Another learned potential climbed from 32 copies of the lowest tops. DFT tried 2 of the lowest paths, and a lower one may exist. Moves between sites and conformers are taken to be faster than the step. One calculator jumped between all these structures, which is the likely cause of any warning on its trajectory's energy.", "known_errors": ["Against 15 barriers of small molecules on Ru, Rh, Ir and NiAl, derived from measurements (three are those of functionals that match molecular beams, one of them RPBE), the mean absolute error was 0.41 eV (46% of the mean size) in rev-vdW-DF2, 0.50 (55%) in r²SCAN+rVV10, 0.35 (39%) in optB88-vdW and 0.16 (18%) in RPBE. On average rev-vdW-DF2 put the 7 from the gas 0.56 eV (77%) too low, the 5 splittings on the surface 0.29 eV (31%) too low and the 3 recombinations 0.28 eV (22%) too high. In rev-vdW-DF2, 29 differences between them of over 0.2 eV (0.87 on average) were 58% off, and 86% had the right sign. So rev-vdW-DF2 missed our pass mark (0.2 eV and 25%, with differences under 50% off and 85% right in sign). RPBE met it. Trends between faces are barely tested. No measured case had a halogen, a precursor or a large ligand, or was on Mo or a silicide.", "In all 26 whole reactions that were checked against tabulated enthalpies (of metal halides, carbonyls and RuO₄), all four methods put the way from the gaseous precursor to the film too far uphill, by a mean 1.6 to 1.9 eV a molecule (47% to 57% of the mean size). Their spread doesn't show this error, and how it's shared among the steps is unknown.", "A random 162 steps were searched again on PET-MAD alone, about three times as hard and from another seed. In rev-vdW-DF2 its top was over 0.1 eV lower (about 14% of a typical barrier) in 24, and that much higher in 11. Only 10 of the lower ones were converged saddles that lead to the products, and those were at most 0.5 eV lower.", "As a test of the program alone, VASP made r²SCAN+rVV10 single points on the same structures for 1099 steps of smaller fragments without spin. Its barriers differed from our DFT code's by a mean 0.004 eV (0.6% of their mean size), and by at most 0.03."], "outcome": "The top is a saddle that was converged on DFT's forces, with a negative curvature along its mode. DFT relaxations from its two sides gave the structures before and after it. Those could stop at 0.05 eV/Å, so either may be a shelf and no true minimum.", "top_above_the_reactants_eV": {"rev-vdW-DF2": 1.03, "r²SCAN+rVV10": 1.13, "optB88-vdW": 1.07, "RPBE": 1.13, "range": "0.10 eV, 9% of their mean size (0.10 eV without RPBE)"}, "reaction_energy_eV": {"rev-vdW-DF2": 0.59, "r²SCAN+rVV10": 0.58, "optB88-vdW": 0.61, "RPBE": 0.59, "range": "0.03 eV, 5% of their mean size (0.03 eV without RPBE)", "signs": "agree"}, "rates": {"about": "By transition-state theory, at kT/h over the highest in free energy of the top and the two sides, with no tunnelling, diffusion or count of equivalent paths. Where two fragments meet, a constant is per site, and is to be multiplied by both coverages. The adsorbate's atoms vibrate harmonically on a rigid slab, with imaginary modes and those under 50 cm⁻¹ raised to that, which understates the entropy of what is loosely bound.", "°C": [200, 300, 400], "forward": {"rev-vdW-DF2_zero_point_change_to_the_top_eV": -0.06, "rev-vdW-DF2_prefactor_over_the_top_at_300_°C_per_s": "3.8e+12", "log10_rate_constant_per_s": {"rev-vdW-DF2": [2.2, 4.1, 5.3], "r²SCAN+rVV10": [1.2, 3.2, 4.6], "optB88-vdW": [1.8, 3.7, 5.0], "RPBE": [1.2, 3.2, 4.6], "range": [1.0, 0.9, 0.7], "range_without_RPBE": [1.0, 0.9, 0.7]}}, "backward": {"rev-vdW-DF2_zero_point_change_to_the_top_eV": -0.07, "rev-vdW-DF2_prefactor_over_the_top_at_300_°C_per_s": "1.3e+13", "log10_rate_constant_per_s": {"rev-vdW-DF2": [9.2, 9.9, 10.4], "r²SCAN+rVV10": [7.9, 8.9, 9.5], "optB88-vdW": [8.9, 9.7, 10.2], "RPBE": [8.1, 9.0, 9.7], "range": [1.3, 1.0, 0.9], "range_without_RPBE": [1.3, 1.0, 0.9]}}}, "in_rev-vdW-DF2": {"apart": {"Ti(N(CH3)2)2*": "Ti to 4 Al and 1 Ti; N to 1 Al (×2)", "Ti(N(CH3)2)*": "Ti to 4 Al and 1 Ti; N to 1 Al", "N(CH3)2*": "N to 2 Al"}, "along_the_path": {"before": {"eV_against_the_top_on_the_structures_mesh": -1.0, "parting_Ti1–N6_Å": 2.08, "bonded": "Ti to 4 Al and 1 Ti; N to 1 Al (×2)"}, "top": {"eV_against_the_top_on_the_structures_mesh": 0.0, "parting_Ti1–N6_Å": 2.81, "bonded": "Ti to 4 Al and 1 Ti; N to 1 Al (×2)"}, "after": {"eV_against_the_top_on_the_structures_mesh": -0.23, "parting_Ti1–N6_Å": 3.54, "bonded": "Ti to 4 Al and 1 Ti; N to 2 Al; N to 1 Al"}}, "at_the_top": {"bonds_to_the_slab_Å": {"Ti1–Ti(s)": [2.59], "Ti1–Al(s)": [2.78, 2.82, 2.83, 2.91], "N6–Al(s)": [1.97], "N15–Al(s)": [2.02]}, "own_bonds_Å": {"C2–N6": 1.47, "Ti1–C7": 2.51, "N6–C7": 1.45, "Ti1–N15": 2.08, "C11–N15": 1.47, "Ti1–C16": 2.65, "N15–C16": 1.47}, "bader_charge_e": -0.76, "bader_charges_e": {"Ti1": 0.88, "C2": 0.3, "N6": -1.38, "C7": 0.23, "C11": 0.32, "N15": -1.35, "C16": 0.26}, "work_function_eV": {"clean": 4.3, "with_it": 3.36}, "d_band_centre_of_the_bonded_atoms_when_clean_eV": 1.23, "moment_of_the_cell_μB": 0.26, "largest_move_of_a_slab_atom_Å": 0.14, "wavenumbers_cm-1": "135i 38 77 93 109 114 164 167 185 191 211 215 220 238 247 265 280 308 369 452 477 873 882 1017 1037 1060 1061 1099 1110 1117 1122 1191 1197 1348 1380 1390 1395 1408 1411 1424 1428 1436 1442 1458 1459 2648 2703 2710 2873 2879 2883 2909 2927 2932 2954 2980 2982", "structure_Å": "Ti1 0.00 0.00 1.24; C2 1.97 -2.98 2.70; H3 2.85 -2.96 3.38; H4 1.98 -3.93 2.16; H5 1.06 -2.93 3.32; N6 2.04 -1.86 1.75; C7 2.12 -0.60 2.46; H8 2.12 0.27 1.74; H9 1.29 -0.46 3.21; H10 3.05 -0.47 3.03; C11 -0.79 2.67 2.89; H12 -0.07 3.31 2.35; H13 -1.67 3.29 3.14; H14 -0.32 2.33 3.83; N15 -1.16 1.53 2.04; C16 -2.10 0.63 2.72; H17 -3.16 0.93 2.59; H18 -2.05 -0.40 2.28; H19 -1.88 0.55 3.80; Ti(s) -0.16 -0.03 -1.34; Al(s) 1.24 2.13 -0.04; Al(s) -1.52 -2.18 0.06; Al(s) -1.54 2.08 0.13; Al(s) 1.20 -2.24 0.00"}}, "doubts": ["Some of these results are doubtful; see the notes after them."], "notes_on_the_results": {"doubts": ["Ti(N(CH3)2)2* has a moment in r²SCAN+rVV10 that differs from rev-vdW-DF2's by over 2 μB, so that energy may include the slab's own magnetism.", "Ti(N(CH3)2)* had the program's warning on its electronic state: unconfirmed state.", "The top has a moment in r²SCAN+rVV10 that differs from rev-vdW-DF2's by over 2 μB, so that energy may include the slab's own magnetism."]}, "run_times": ["a search for a fragment's poses with the learned potential PET-MAD (103 atoms): 697 s on 16 vCPUs (AMD EPYC).", "a search for a step's saddles with the learned potential PET-MAD (103 atoms): 2,018 s on 16 vCPUs (AMD EPYC).", "rev-vdW-DF2 search for a saddle and its ends in our DFT code, with the learned potential PET-MAD choosing the steps, 2 runs (103 atoms): 509 to 2,513 s each on 16 vCPUs (Intel Xeon).", "rev-vdW-DF2 relaxation of a slab in our DFT code (84 atoms): 22 s on 16 vCPUs (AMD EPYC).", "rev-vdW-DF2 single point on a slab in our DFT code, with a search for lower electronic states, 2 runs (84 atoms): 16 to 228 s each on 16 vCPUs (AMD EPYC).", "r²SCAN+rVV10 single point on a slab in our DFT code, with a search for lower electronic states (84 atoms): 87 s on 16 vCPUs (AMD EPYC).", "optB88-vdW single point on a slab in our DFT code, with a search for lower electronic states (84 atoms): 23 s on 16 vCPUs (AMD EPYC).", "RPBE single point on a slab in our DFT code, with a search for lower electronic states (84 atoms): 21 s on 16 vCPUs (AMD EPYC).", "searches for saddles and their ends with a learned potential, and not DFT (103 atoms): 36 s on one shared H100.", "rev-vdW-DF2 single point on a slab in our DFT code, with a search for lower electronic states (103 atoms): 368 s on 32 vCPUs (Intel Xeon).", "r²SCAN+rVV10 single point on a slab in our DFT code, with a search for lower electronic states (103 atoms): 577 s on 32 vCPUs (AMD EPYC).", "optB88-vdW single point on a slab in our DFT code, with a search for lower electronic states (103 atoms): 163 s on 32 vCPUs (AMD EPYC).", "RPBE single point on a slab in our DFT code, with a search for lower electronic states (103 atoms): 79 s on 32 vCPUs (AMD EPYC).", "rev-vdW-DF2 force constants of an adsorbate by finite differences in our DFT code, 4 runs (103 atoms): 514 to 2,198 s each on 16 vCPUs (AMD EPYC, Intel Xeon)."]}